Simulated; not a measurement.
{"formula": "NiAuSe4", "space_group": "P2/m", "property": "plasma frequency and Fermi velocity", "method": {"name": "r²SCAN", "program": "The DFT code and BoltzTraP2 26.3.1", "known_error": "In our tests on 28 metals, its plasma frequencies missed the measured ones by 13% in the median and were mostly too high, most of all in the magnets Fe and FeSn, at 1.7 and 2.6 times the measured."}, "notes": ["BoltzTraP2 interpolated the bands from 1190 irreducible k-points. The sums over the Fermi surface are at 300 K, without spin–orbit coupling. The plasma frequency is Drude's, unscreened. All electrons are taken to have one mean free path λ, which isn't calculated. Correlations that make electrons heavier are left out.", "These are the figures of the magnetic order that is given, and can change much with that order.", "The remaining notes are on the crystal's structure and ground state.", "Without a U, r²SCAN can turn an insulating sulfide or selenide with moments into a metal, as r²SCAN did GaV₄S₈ in our tests, though most such metals had no gap in HSE06 either.", "r²SCAN can give a metal moments that are too large, or that the real one lacks, and can choose the wrong order."], "structure": {"cell": {"a": 4.894, "b": 3.691, "c": 7.164, "beta": 88.73}, "sites": [["Ni", "1a", 0, 0, 0], ["Au", "1f", 0, 0.5, 0.5], ["Se", "2m", 0.208, 0, 0.6848], ["Se", "2n", 0.3025, 0.5, 0.0987]], "relaxed_in": "r²SCAN", "starting_structure": "a calculated one from the Alexandria database"}, "values": {"plasma_frequency_eV": 2.42, "rms_fermi_velocity_1e5_m_per_s": 4.61, "resistivity_times_mean_free_path_1e-16_ohm_m2": 40.7, "lowest_plasma_frequency_eV": 1.78, "highest_plasma_frequency_eV": 3.01, "resistivity_times_mean_free_path_along_best_axis_1e-16_ohm_m2": 27.0, "resistivity_times_mean_free_path_along_worst_axis_1e-16_ohm_m2": 68.8, "spin_polarisation_of_current_percent": 95}, "ground_state": {"method": "r²SCAN", "program": "dft", "energy_above_hull_meV_per_atom": 11, "magnetic_order": "ferromagnetic"}, "notes_on_the_results": {"notes": ["The plasma frequency is 3.01 eV at 6° from a, 2.30 along b and 1.78 at 6° from the normal to the ab plane, with a root mean square of 2.42.", "The resistivity times λ is 27.0 × 10⁻¹⁶ Ω m² at 8° from a, 45.2 along b and 68.8 at 8° from the normal to the ab plane, with a harmonic mean of 40.7.", "The mean plasma frequency is 2.39 eV for the majority spin and 0.39 eV for the minority spin, which add in squares. In these sums the two spins have 0.21 and 0.02 states per eV and atom, with root-mean-square velocities of 4.76 and 2.54 × 10⁵ m/s. With one relaxation time, the current's spin polarisation is 95%, in favour of the majority spin."]}, "run_times": {"this_property": ["r²SCAN single point with band energies, 6 runs (6 atoms, 768 k-points, spin-polarised): from 22 s to 29 s (both of those: bands at 320 k-points) on 16 vCPUs (AMD EPYC), summing to 2.6 min.", "BoltzTraP2, band interpolation and Boltzmann transport, 3 runs (6 atoms): from 4 s (6 bands, 162 irreducible k-points) to 8 s (7 bands, 1,190 irreducible k-points) on 4 vCPUs (AMD EPYC), summing to 17 s.", "Together these used 42 vCPU-minutes."]}}